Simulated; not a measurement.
{"series": "A radical breaks one of a surface atom's bonds (the etchant: I; the surface: Si(111), with one H on each top Si atom; the site: 1; the atom's end groups at first: I; the atom that the radical attacks: the reacting one; the kind of bond: one to the solid; the earlier steps' gas: HI)", "what_changes": "the number of earlier steps on that atom", "about": "These values are gathered from the members' own records, and the series may have further members that aren't given here. A pair of members is compared in the methods that have both. The methods disagree on it if two put it in opposite orders, each by more than any stated margin, and it's otherwise too close to tell if one is within that margin. Signs are counted likewise. A percentage is null where the mean size is within the margin. Agreement between methods doesn't show that they're right.", "quantities": [{"quantity": "the barrier from the lowest earlier minimum on the surface to the saddle, in eV", "methods_and_checks": ["Plane-wave PAW DFT on slabs in the DFT code, with no zero-point terms. A learned potential proposed the structures, r²SCAN+rVV10 converged them, and any other method is a single point on those. For five abstractions of H from silanes and germane by H or Br atoms in the gas, whose measured activation energies are 0.03 to 0.22 eV, r²SCAN+rVV10 and HSE06-D3(BJ) gave no barrier, and CCSD(T) on r²SCAN+rVV10's paths was 67% too low, so all missed our mark. The highest step of one atom's removal didn't predict the measured activation energies of eight whole etches of Si and SiO₂, and missed our mark. Three of those, all by halogens or their atoms, had a stage for which no path to a stable product was found, and the other five were off by 0.8 eV on average (about 80%). RPBE has no dispersion term, so can put a state that dispersion binds, as it does a large adsorbed molecule, far too high. The methods' agreement is therefore also counted without it. A value “on a cluster” is a hybrid's on the slab, corrected to the named method on a cluster that is cut from it, and so isn't independent of that hybrid's."], "members": [{"member": "0, (*Si)₃SiI, bond to *Si (a back bond)", "note": "No stable product was found."}, {"member": "1, (*Si)₂SiI₂, bond to *Si (a back bond)", "note": "Its own record lists a doubt. One of its states has partly filled levels, and so no true spin state.", "r²SCAN+rVV10": 0.73, "HSE06-D3(BJ)": 0.91, "rev-vdW-DF2": 0.53, "RPBE": 0.79}, {"member": "2, (*Si)SiI₃, bond to *Si (a back bond)", "note": "Its own record lists a doubt. It counts from an adsorbed form off the path, in which the gas lies 6.4 Å from the nearest of the surface's reacting atoms, and 0.18 eV of it in r²SCAN+rVV10 is only the rise from there to the path's start. In its adsorbed state the radical is partly bonded to one of the atoms that end the surface. A search for the etchant's first reaction there has a record of its own. One of its states has partly filled levels, and so no true spin state. Earlier steps left its group in a pit, and the value includes the relief of any strain there. Its path was found by leading the etchant in along one line, and a free one may react elsewhere first.", "r²SCAN+rVV10": 1.17, "HSE06-D3(BJ)": 1.31, "rev-vdW-DF2": 1.01, "RPBE": 0.98, "ωB97M-V on a cluster": 1.45}], "agreement": {"margin": 0.03, "all methods but RPBE and ωB97M-V on a cluster": {"on_each_member's_sign": {"agree": 2, "disagree": 0}, "on_each_pair's_order": {"agree": 1, "disagree": 0}}, "all methods": {"on_each_member's_sign": {"agree": 2, "disagree": 0}, "on_each_pair's_order": {"agree": 1, "disagree": 0}}, "HSE06-D3(BJ) against r²SCAN+rVV10": {"on_each_member's_sign": {"agree": 2, "disagree": 0}, "on_each_pair's_order": {"agree": 1, "disagree": 0}, "mean_difference": 0.16, "mean_absolute_difference_as_percent_of_the_mean_size": 16.8, "mean_absolute_difference_in_changes_between_members_as_percent_of_their_mean_size": 9.1}, "rev-vdW-DF2 against r²SCAN+rVV10": {"on_each_member's_sign": {"agree": 2, "disagree": 0}, "on_each_pair's_order": {"agree": 1, "disagree": 0}, "mean_difference": -0.18, "mean_absolute_difference_as_percent_of_the_mean_size": 18.9, "mean_absolute_difference_in_changes_between_members_as_percent_of_their_mean_size": 9.1}, "RPBE against r²SCAN+rVV10": {"on_each_member's_sign": {"agree": 2, "disagree": 0}, "on_each_pair's_order": {"agree": 1, "disagree": 0}, "mean_difference": -0.065, "mean_absolute_difference_as_percent_of_the_mean_size": 13.2, "mean_absolute_difference_in_changes_between_members_as_percent_of_their_mean_size": 56.8}}}, {"quantity": "the largest rise on the whole way from the reactants to the products, any desorption included, in eV", "methods_and_checks": ["Plane-wave PAW DFT on slabs in the DFT code, with no zero-point terms. A learned potential proposed the structures, r²SCAN+rVV10 converged them, and any other method is a single point on those. For five abstractions of H from silanes and germane by H or Br atoms in the gas, whose measured activation energies are 0.03 to 0.22 eV, r²SCAN+rVV10 and HSE06-D3(BJ) gave no barrier, and CCSD(T) on r²SCAN+rVV10's paths was 67% too low, so all missed our mark. The highest step of one atom's removal didn't predict the measured activation energies of eight whole etches of Si and SiO₂, and missed our mark. Three of those, all by halogens or their atoms, had a stage for which no path to a stable product was found, and the other five were off by 0.8 eV on average (about 80%). RPBE has no dispersion term, so can put a state that dispersion binds, as it does a large adsorbed molecule, far too high. The methods' agreement is therefore also counted without it. A value “on a cluster” is a hybrid's on the slab, corrected to the named method on a cluster that is cut from it, and so isn't independent of that hybrid's."], "members": [{"member": "0, (*Si)₃SiI, bond to *Si (a back bond)", "note": "No stable product was found."}, {"member": "1, (*Si)₂SiI₂, bond to *Si (a back bond)", "note": "Its own record lists a doubt. One of its states has partly filled levels, and so no true spin state.", "r²SCAN+rVV10": 0.73, "HSE06-D3(BJ)": 0.91, "rev-vdW-DF2": 0.53, "RPBE": 0.79}, {"member": "2, (*Si)SiI₃, bond to *Si (a back bond)", "note": "Its own record lists a doubt. It counts from an adsorbed form off the path, in which the gas lies 6.4 Å from the nearest of the surface's reacting atoms, and 0.18 eV of it in r²SCAN+rVV10 is only the rise from there to the path's start. In its adsorbed state the radical is partly bonded to one of the atoms that end the surface. A search for the etchant's first reaction there has a record of its own. One of its states has partly filled levels, and so no true spin state. Earlier steps left its group in a pit, and the value includes the relief of any strain there. Its path was found by leading the etchant in along one line, and a free one may react elsewhere first.", "r²SCAN+rVV10": 1.17, "HSE06-D3(BJ)": 1.31, "rev-vdW-DF2": 1.01, "RPBE": 0.98, "ωB97M-V on a cluster": 1.45}], "agreement": {"margin": 0.03, "all methods but RPBE and ωB97M-V on a cluster": {"on_each_member's_sign": {"agree": 2, "disagree": 0}, "on_each_pair's_order": {"agree": 1, "disagree": 0}}, "all methods": {"on_each_member's_sign": {"agree": 2, "disagree": 0}, "on_each_pair's_order": {"agree": 1, "disagree": 0}}, "HSE06-D3(BJ) against r²SCAN+rVV10": {"on_each_member's_sign": {"agree": 2, "disagree": 0}, "on_each_pair's_order": {"agree": 1, "disagree": 0}, "mean_difference": 0.16, "mean_absolute_difference_as_percent_of_the_mean_size": 16.8, "mean_absolute_difference_in_changes_between_members_as_percent_of_their_mean_size": 9.1}, "rev-vdW-DF2 against r²SCAN+rVV10": {"on_each_member's_sign": {"agree": 2, "disagree": 0}, "on_each_pair's_order": {"agree": 1, "disagree": 0}, "mean_difference": -0.18, "mean_absolute_difference_as_percent_of_the_mean_size": 18.9, "mean_absolute_difference_in_changes_between_members_as_percent_of_their_mean_size": 9.1}, "RPBE against r²SCAN+rVV10": {"on_each_member's_sign": {"agree": 2, "disagree": 0}, "on_each_pair's_order": {"agree": 1, "disagree": 0}, "mean_difference": -0.065, "mean_absolute_difference_as_percent_of_the_mean_size": 13.2, "mean_absolute_difference_in_changes_between_members_as_percent_of_their_mean_size": 56.8}}}, {"quantity": "the saddle's energy from the gas, in eV", "methods_and_checks": ["Plane-wave PAW DFT on slabs in the DFT code, with no zero-point terms. A learned potential proposed the structures, r²SCAN+rVV10 converged them, and any other method is a single point on those. For five abstractions of H from silanes and germane by H or Br atoms in the gas, whose measured activation energies are 0.03 to 0.22 eV, r²SCAN+rVV10 and HSE06-D3(BJ) gave no barrier, and CCSD(T) on r²SCAN+rVV10's paths was 67% too low, so all missed our mark. The highest step of one atom's removal didn't predict the measured activation energies of eight whole etches of Si and SiO₂, and missed our mark. Three of those, all by halogens or their atoms, had a stage for which no path to a stable product was found, and the other five were off by 0.8 eV on average (about 80%). RPBE has no dispersion term, so can put a state that dispersion binds, as it does a large adsorbed molecule, far too high. The methods' agreement is therefore also counted without it. A value “on a cluster” is a hybrid's on the slab, corrected to the named method on a cluster that is cut from it, and so isn't independent of that hybrid's."], "members": [{"member": "0, (*Si)₃SiI, bond to *Si (a back bond)", "note": "No stable product was found."}, {"member": "1, (*Si)₂SiI₂, bond to *Si (a back bond)", "note": "Its own record lists a doubt. One of its states has partly filled levels, and so no true spin state.", "r²SCAN+rVV10": 0.09, "HSE06-D3(BJ)": 0.22, "rev-vdW-DF2": -0.16, "RPBE": 0.51}, {"member": "2, (*Si)SiI₃, bond to *Si (a back bond)", "note": "Its own record lists a doubt. A search for the etchant's first reaction there has a record of its own. One of its states has partly filled levels, and so no true spin state. Earlier steps left its group in a pit, and the value includes the relief of any strain there. Its path was found by leading the etchant in along one line, and a free one may react elsewhere first.", "r²SCAN+rVV10": 0.56, "HSE06-D3(BJ)": 0.63, "rev-vdW-DF2": 0.32, "RPBE": 0.8, "ωB97M-V on a cluster": 1.03}], "agreement": {"margin": 0.03, "all methods but RPBE and ωB97M-V on a cluster": {"on_each_member's_sign": {"agree": 1, "disagree": 1}, "on_each_pair's_order": {"agree": 1, "disagree": 0}}, "all methods": {"on_each_member's_sign": {"agree": 1, "disagree": 1}, "on_each_pair's_order": {"agree": 1, "disagree": 0}}, "HSE06-D3(BJ) against r²SCAN+rVV10": {"on_each_member's_sign": {"agree": 2, "disagree": 0}, "on_each_pair's_order": {"agree": 1, "disagree": 0}, "mean_difference": 0.1, "mean_absolute_difference_as_percent_of_the_mean_size": 30.8, "mean_absolute_difference_in_changes_between_members_as_percent_of_their_mean_size": 12.8}, "rev-vdW-DF2 against r²SCAN+rVV10": {"on_each_member's_sign": {"agree": 1, "disagree": 1}, "on_each_pair's_order": {"agree": 1, "disagree": 0}, "mean_difference": -0.245, "mean_absolute_difference_as_percent_of_the_mean_size": 75.4, "mean_absolute_difference_in_changes_between_members_as_percent_of_their_mean_size": 2.1}, "RPBE against r²SCAN+rVV10": {"on_each_member's_sign": {"agree": 2, "disagree": 0}, "on_each_pair's_order": {"agree": 1, "disagree": 0}, "mean_difference": 0.33, "mean_absolute_difference_as_percent_of_the_mean_size": 101.5, "mean_absolute_difference_in_changes_between_members_as_percent_of_their_mean_size": 38.3}}}, {"quantity": "the adsorption energy, in eV", "methods_and_checks": ["Plane-wave PAW DFT on slabs in the DFT code, with no zero-point terms. A learned potential proposed the structures, r²SCAN+rVV10 converged them, and any other method is a single point on those. For five abstractions of H from silanes and germane by H or Br atoms in the gas, whose measured activation energies are 0.03 to 0.22 eV, r²SCAN+rVV10 and HSE06-D3(BJ) gave no barrier, and CCSD(T) on r²SCAN+rVV10's paths was 67% too low, so all missed our mark. The highest step of one atom's removal didn't predict the measured activation energies of eight whole etches of Si and SiO₂, and missed our mark. Three of those, all by halogens or their atoms, had a stage for which no path to a stable product was found, and the other five were off by 0.8 eV on average (about 80%). RPBE has no dispersion term, so can put a state that dispersion binds, as it does a large adsorbed molecule, far too high. The methods' agreement is therefore also counted without it. A value “on a cluster” is a hybrid's on the slab, corrected to the named method on a cluster that is cut from it, and so isn't independent of that hybrid's."], "members": [{"member": "0, (*Si)₃SiI, bond to *Si (a back bond)", "note": "Its own record lists a doubt.", "r²SCAN+rVV10": -0.48, "CCSD(T) on a cluster": -0.32, "HSE06-D3(BJ)": -0.53, "rev-vdW-DF2": -0.55, "RPBE": -0.23, "ωB97M-V on a cluster": -0.35}, {"member": "1, (*Si)₂SiI₂, bond to *Si (a back bond)", "note": "Its own record lists a doubt. One of its states has partly filled levels, and so no true spin state.", "r²SCAN+rVV10": -0.64, "CCSD(T) on a cluster": -0.46, "HSE06-D3(BJ)": -0.69, "rev-vdW-DF2": -0.7, "RPBE": -0.28, "ωB97M-V on a cluster": -0.5}, {"member": "2, (*Si)SiI₃, bond to *Si (a back bond)", "note": "Its own record lists a doubt. In its adsorbed state the radical is partly bonded to one of the atoms that end the surface. A search for the etchant's first reaction there has a record of its own. One of its states has partly filled levels, and so no true spin state. Earlier steps left its group in a pit, and the value includes the relief of any strain there.", "r²SCAN+rVV10": -0.61, "HSE06-D3(BJ)": -0.68, "rev-vdW-DF2": -0.69, "RPBE": -0.18, "ωB97M-V on a cluster": -0.43}], "agreement": {"margin": 0.03, "all methods but CCSD(T) on a cluster and RPBE and ωB97M-V on a cluster": {"on_each_member's_sign": {"agree": 3, "disagree": 0}, "on_each_pair's_order": {"agree": 2, "disagree": 0, "too_close_to_tell": 1}}, "all methods": {"on_each_member's_sign": {"agree": 3, "disagree": 0}, "on_each_pair's_order": {"agree": 1, "disagree": 1, "too_close_to_tell": 1}}, "HSE06-D3(BJ) against r²SCAN+rVV10": {"on_each_member's_sign": {"agree": 3, "disagree": 0}, "on_each_pair's_order": {"agree": 2, "disagree": 0, "too_close_to_tell": 1}, "mean_difference": -0.0567, "mean_absolute_difference_as_percent_of_the_mean_size": 9.8, "mean_absolute_difference_in_changes_between_members_as_percent_of_their_mean_size": 12.5}, "rev-vdW-DF2 against r²SCAN+rVV10": {"on_each_member's_sign": {"agree": 3, "disagree": 0}, "on_each_pair's_order": {"agree": 2, "disagree": 0, "too_close_to_tell": 1}, "mean_difference": -0.07, "mean_absolute_difference_as_percent_of_the_mean_size": 12.1, "mean_absolute_difference_in_changes_between_members_as_percent_of_their_mean_size": 12.5}, "RPBE against r²SCAN+rVV10": {"on_each_member's_sign": {"agree": 3, "disagree": 0}, "on_each_pair's_order": {"agree": 1, "disagree": 1, "too_close_to_tell": 1}, "mean_difference": 0.347, "mean_absolute_difference_as_percent_of_the_mean_size": 60.1, "mean_absolute_difference_in_changes_between_members_as_percent_of_their_mean_size": 112.5}, "ωB97M-V on a cluster against r²SCAN+rVV10": {"on_each_member's_sign": {"agree": 3, "disagree": 0}, "on_each_pair's_order": {"agree": 2, "disagree": 0, "too_close_to_tell": 1}, "mean_difference": 0.15, "mean_absolute_difference_as_percent_of_the_mean_size": 26.0, "mean_absolute_difference_in_changes_between_members_as_percent_of_their_mean_size": 31.2}, "CCSD(T) on a cluster against r²SCAN+rVV10": {"on_each_member's_sign": {"agree": 2, "disagree": 0}, "on_each_pair's_order": {"agree": 1, "disagree": 0}, "mean_difference": 0.17, "mean_absolute_difference_as_percent_of_the_mean_size": 30.4, "mean_absolute_difference_in_changes_between_members_as_percent_of_their_mean_size": 12.5}}}, {"quantity": "the reaction energy, in eV", "methods_and_checks": ["Plane-wave PAW DFT on slabs in the DFT code, with no zero-point terms. A learned potential proposed the structures, r²SCAN+rVV10 converged them, and any other method is a single point on those. For five abstractions of H from silanes and germane by H or Br atoms in the gas, whose measured activation energies are 0.03 to 0.22 eV, r²SCAN+rVV10 and HSE06-D3(BJ) gave no barrier, and CCSD(T) on r²SCAN+rVV10's paths was 67% too low, so all missed our mark. The highest step of one atom's removal didn't predict the measured activation energies of eight whole etches of Si and SiO₂, and missed our mark. Three of those, all by halogens or their atoms, had a stage for which no path to a stable product was found, and the other five were off by 0.8 eV on average (about 80%). RPBE has no dispersion term, so can put a state that dispersion binds, as it does a large adsorbed molecule, far too high. The methods' agreement is therefore also counted without it. A value “on a cluster” is a hybrid's on the slab, corrected to the named method on a cluster that is cut from it, and so isn't independent of that hybrid's."], "members": [{"member": "1, (*Si)₂SiI₂, bond to *Si (a back bond)", "note": "Its own record lists a doubt. One of its states has partly filled levels, and so no true spin state.", "r²SCAN+rVV10": -0.41, "CCSD(T) on a cluster": -0.23, "HSE06-D3(BJ)": -0.44, "rev-vdW-DF2": -0.49, "RPBE": -0.08, "ωB97M-V on a cluster": -0.24}, {"member": "2, (*Si)SiI₃, bond to *Si (a back bond)", "note": "Its own record lists a doubt. A search for the etchant's first reaction there has a record of its own. One of its states has partly filled levels, and so no true spin state. Earlier steps left its group in a pit, and the value includes the relief of any strain there.", "r²SCAN+rVV10": -1.58, "HSE06-D3(BJ)": -1.15, "rev-vdW-DF2": -1.44, "RPBE": -2.53, "ωB97M-V on a cluster": -1.08}], "agreement": {"margin": 0.03, "all methods but CCSD(T) on a cluster and RPBE and ωB97M-V on a cluster": {"on_each_member's_sign": {"agree": 2, "disagree": 0}, "on_each_pair's_order": {"agree": 1, "disagree": 0}}, "all methods": {"on_each_member's_sign": {"agree": 2, "disagree": 0}, "on_each_pair's_order": {"agree": 1, "disagree": 0}}, "HSE06-D3(BJ) against r²SCAN+rVV10": {"on_each_member's_sign": {"agree": 2, "disagree": 0}, "on_each_pair's_order": {"agree": 1, "disagree": 0}, "mean_difference": 0.2, "mean_absolute_difference_as_percent_of_the_mean_size": 23.1, "mean_absolute_difference_in_changes_between_members_as_percent_of_their_mean_size": 39.3}, "rev-vdW-DF2 against r²SCAN+rVV10": {"on_each_member's_sign": {"agree": 2, "disagree": 0}, "on_each_pair's_order": {"agree": 1, "disagree": 0}, "mean_difference": 0.03, "mean_absolute_difference_as_percent_of_the_mean_size": 11.1, "mean_absolute_difference_in_changes_between_members_as_percent_of_their_mean_size": 18.8}, "RPBE against r²SCAN+rVV10": {"on_each_member's_sign": {"agree": 2, "disagree": 0}, "on_each_pair's_order": {"agree": 1, "disagree": 0}, "mean_difference": -0.31, "mean_absolute_difference_as_percent_of_the_mean_size": 64.3, "mean_absolute_difference_in_changes_between_members_as_percent_of_their_mean_size": 109.4}, "ωB97M-V on a cluster against r²SCAN+rVV10": {"on_each_member's_sign": {"agree": 2, "disagree": 0}, "on_each_pair's_order": {"agree": 1, "disagree": 0}, "mean_difference": 0.335, "mean_absolute_difference_as_percent_of_the_mean_size": 33.7, "mean_absolute_difference_in_changes_between_members_as_percent_of_their_mean_size": 28.2}}}]}